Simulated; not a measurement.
{"formula": "Cs2USeBr5", "space_group": "I4mm", "property": "orbital make-up of the electronic states", "method": {"name": "r²SCAN+U (U = 1 eV on uranium), with Löwdin's projections of the states", "program": "dft", "known_error": "We haven't tested it with a U on an f shell, and without a U another choice of orbitals often changes a share by 10 to 60% of itself, and typically moves a centre by 0.1 eV, or by 0.3 for an early metal's d and 0.7 for a metal's p."}, "notes": ["The DFT code projects the states on free atoms' orbitals, made orthogonal by Löwdin's method, and our own script averages over energy, so counts and shares are approximate.", "A shell's centre is the mean energy of the middle 80% of its filled states, over all its element's atoms, and its marks are the means around their 10% and 90% points. Its count includes its share of the bonds, so a formally empty shell has one too.", "Energies are from the valence-band top, and states are counted down to −12 eV, or −17 for Cs 5p, U 6d, Se 4p and Br 4p. A shell may have gaps between its marks, so its centre is a mean and needn't be a level. Weight in a distant band can pull a mark far out, and the centre too.", "The U lowers the filled states of the shell that it acts on and raises the empty ones, so these figures depend on its size.", "In reality the 5f states of U are much changed by spin–orbit coupling and by correlation, which are left out, so their figures are only a rough guide.", "The shares of the highest filled and the lowest empty state are means over any states that are degenerate with them. Those within 0.3 eV can differ, since a flatter band nearby can outweigh that state.", "The rest of the states lies in shells that aren't named, such as most elements' outer s, or in no orbital, as between the atoms. Most metals' empty p shells aren't projected on, so their neighbours' counts and shares take in part of that weight.", "The empty d shell of Cs isn't projected on, so the other atoms' shares take in part of that weight.", "The d shell of U is wide enough to take in part of the neighbours' states, so its weight in the filled states can be too high.", "These states are calculated without spin–orbit coupling, which would split Br 4p, Cs 5p and Se 4p.", "The remaining notes are on the crystal's structure and ground state.", "The ground state's moments on uranium are the spins alone, without the orbital moments that spin–orbit coupling brings. The real moments on uranium, and their order, may be quite different, or they may vanish.", "In our tests on UO₂, CeO₂ and CeF₃, the gap in r²SCAN+U was about 1 to 3 eV too narrow (against the measured gaps in Chen and Kaltsoyannis, J. Phys. Chem. C 126, 11426, 2022; Lukens et al., Chemical Science, 2023; and Itoh et al., Journal of Luminescence, 2009).", "With spin–orbit coupling a gap in r²SCAN+U is usually too narrow, so it needn't be nearer the real one than the gap without.", "r²SCAN+U can choose the wrong magnetic order, or give one to a crystal that really has none."], "caution": "The crystal's structure or ground state is in some doubt; see the notes after the results.", "structure": {"cell": {"a": 7.849, "c": 11.195}, "sites": [["Cs", "4b", 0, 0.5, 0], ["U", "2a", 0, 0, 0.241], ["Se", "2a", 0, 0, 0.0135], ["Br", "2a", 0, 0, 0.4882], ["Br", "8c", 0.2487, 0.2487, 0.2507]], "relaxed_in": "r²SCAN+U (U = 1 eV on uranium)", "starting_structure": "a calculated one from the Alexandria database"}, "values": {"filled_shells": {"Cs 5p": {"electrons_per_atom": 6.0, "centre_eV": -7.4, "lower_mark_eV": -7.5, "upper_mark_eV": -7.3}, "U 6d": {"electrons_per_atom": 2.6, "centre_eV": null, "lower_mark_eV": null, "upper_mark_eV": -1.0}, "U 5f": {"electrons_per_atom": 2.8, "centre_eV": -1.02, "lower_mark_eV": -2.0, "upper_mark_eV": -0.3}, "Se 4p": {"electrons_per_atom": 4.4, "centre_eV": -0.41, "lower_mark_eV": -1.8, "upper_mark_eV": -0.1}, "Br 4p": {"electrons_per_atom": 5.3, "centre_eV": -2.15, "lower_mark_eV": -3.1, "upper_mark_eV": -1.3}}, "shares_within_0.3_eV_of_the_valence_band_top_percent": {"Se 4p": 65, "Br 4p": 19, "U 5f": 10, "U 6d": 5, "the rest": 2}, "shares_within_0.3_eV_of_the_conduction_band_bottom_percent": {"U 5f": 70, "Br 4p": 17, "Se 4p": 9, "U 6d": 1, "the rest": 2}, "shares_of_the_highest_filled_state_percent": {"Se 4p": 62, "Br 4p": 21, "U 5f": 11, "U 6d": 4, "the rest": 1}, "shares_of_the_lowest_empty_state_percent": {"U 5f": 80, "Br 4p": 13, "Se 4p": 3, "U 6d": 1, "the rest": 2}}, "ground_state": {"method": "r²SCAN+U", "program": "dft", "energy_above_hull_meV_per_atom": 70, "magnetic_order": "antiferromagnetic"}, "notes_on_the_results": {"notes": ["Part of U 6d lies far down, among the s bands, which pull its lower mark down to −14.0 eV, and can pull its centre too, which comes out at −4.14 eV, so neither is given as a value.", "The highest energy at which Cs 5p holds most of the states is −7.30 eV, and the next band begins 3.65 eV above that.", "The remaining notes are on the crystal's structure and ground state.", "The electrons with a U may settle in several states, and this is the lowest that a search found in this cell."]}, "run_times": {"this_property": ["r²SCAN+U single point with density of states (18 atoms, 48 k-points, 245-point k-mesh for the density of states, spin-polarised): 45 s on 16 vCPUs (AMD EPYC)."]}}